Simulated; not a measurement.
{"formula": "Cu3Bi", "space_group": "Pm-3m", "property": "electric field gradients and quadrupole couplings", "method": {"name": "r²SCAN", "program": "dft", "known_error": "In our tests on 74 crystals, 83 quadrupole couplings of various elements lay typically 10% from the measured ones, and within 25% four times in five, though small ones can be far off."}, "notes": ["The gradients are for atoms at rest. Vzz is the tensor's principal value of largest size. A coupling is the size of eQVzz/h, for the isotope's tabulated quadrupole moment Q (Stone, IAEA, INDC(NDS)-0833, 2021).", "Spin–orbit coupling is left out, which can move the gradients at and beside Bi. In our tests it moved some heavy elements' by next to nothing, and Bi's in Bi₂Se₃ by over half."], "caution": "The crystal's structure or ground state is in some doubt; see the notes after the results.", "structure": {"cell": {"a": 3.968}, "sites": [["Cu", "3c", 0, 0.5, 0.5], ["Bi", "1a", 0, 0, 0]], "relaxed_in": "r²SCAN", "starting_structure": "a guess, made by putting other elements into a known structure and scaling its cell"}, "values": {"sites": {"Cu": {"Vzz_1e21_V_per_m2": -1.44, "asymmetry": 0.0, "Vzz_axis": "along ⟨100⟩", "isotope": "63Cu", "quadrupole_coupling_size_MHz": 7.64, "highest_NQR_line_MHz": 3.82}, "Bi": {"Vzz_1e21_V_per_m2": 0.0}}}, "ground_state": {"method": "r²SCAN", "program": "dft", "energy_above_hull_meV_per_atom": 296, "magnetic_order": "none"}, "notes_on_the_results": {"notes": ["Among the atoms of Cu, Vzz lies along 3 different directions.", "By Löwdin's projections, Cu's d orbitals hold 9.81 electrons, and dxy + dx²−y² − (dxz + dyz)/2 − dz² is −0.02, with z along the axis of Vzz. These counts move charge from anions to cations, so they compare only between sites with like neighbours, and to about 0.03 electron. A positive imbalance makes Vzz more positive, but uneven p orbitals, which aren't counted, often outweigh it.", "The remaining notes are on the crystal's structure and ground state.", "Another structure of this formula, one built by analogy with a form of Cu₃P, in space group P-3m1, lies 182 meV per atom below the crystal."]}, "run_times": {"this_property": ["r²SCAN single point with electric field gradients, 2 runs (4 atoms): 12 s (6,912 k-points) and 25 s (16,000 k-points) on 4 vCPUs (AMD EPYC).", "r²SCAN single point (4 atoms, 3,456 k-points): 12 s on 4 vCPUs (AMD EPYC).", "Together these used 3.3 vCPU-minutes."]}}